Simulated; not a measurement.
{"formula": "RbAgSrI4", "space_group": "P2_1/m", "property": "relaxed structure and formation energy", "method": {"name": "r²SCAN+rVV10", "program": "our DFT code"}, "notes": ["A learned potential took the relaxation's first steps, and DFT finished it. No distortion of lower symmetry was looked for, except any that an order of spins or orbitals brings, so the crystal may be unstable against one.", "The values with spin–orbit coupling rest on a further run, with no atom moved. All the others leave it out. In our tests on six compounds, our DFT code and VASP differed by 0.01 eV per atom on average in the coupling's effect on the formation energy.", "The hull is built from a list of measured and predicted phases of these elements, in the same method. Most of those were relaxed by a learned potential and then loosely by DFT, which in a few left the potential's cell as it was.", "In our tests the cohesive energies of 22 transition metals missed by 0.4 eV per atom on average, and a compound carries its elements' errors in proportion.", "A label such as I1 counts that element's sites, in the structure's order.", "The formation energy is relative to bcc Rb, fcc Ag, fcc Sr (ferromagnetic in r²SCAN+rVV10, unlike the real metal; the moments lower that metal by about 8 meV per Sr atom) and solid I₂.", "Our list of phases has no other structure of this formula, so none was compared.", "r²SCAN+rVV10 puts Cu's and Ag's filled d levels too high, so such a compound's gap is typically 1 to 2 eV too narrow, and can close.", "With spin–orbit coupling a gap in r²SCAN+rVV10 is usually too narrow, so it needn't be nearer the real one than the gap without."], "values": {"formation_energy_eV_per_atom": -1.386, "energy_above_hull_meV_per_atom": 33, "cohesive_energy_eV_per_atom": 3.07, "band_gap_eV": 3.38, "gap_is_direct": false, "least_direct_gap_eV": 3.4, "density_g_per_cm3": 4.65, "volume_Å3_per_atom": 40.23, "magnetic_order": "none", "formation_energy_with_spin_orbit_eV_per_atom": -1.37, "band_gap_with_spin_orbit_eV": 3.2, "least_direct_gap_with_spin_orbit_eV": 3.2, "dimensions_of_bonding": 3, "is_polar": false, "nearest_neighbours_Å": {"Ag–I": 2.77, "Sr–I": 3.25, "Rb–I": 3.51}, "neighbours": {"Rb": "9 I (6 at 3.51 to 3.80 and 3 at 4.34 to 4.42 Å) and 1 Ag at 3.99 Å", "Ag": "4 I (1 at 2.77, 1 at 2.78 and 2 at 2.84 Å) [AgI₄ tetrahedron, angles 97 to 116°]", "Sr": "6 I at 3.25 to 3.41 Å [SrI₆ trigonal prism]", "I1": "1 Ag at 2.78 Å, 1 Sr at 3.25 Å and 1 Rb at 3.51 Å", "I2": "1 Ag at 2.77 Å, 1 Sr at 3.34 Å and 4 Rb (1 at 3.71, 2 at 4.34 and 1 at 4.42 Å)", "I3": "1 Ag at 2.84 Å, 2 Sr at 3.32 and 3.41 Å and 2 Rb at 3.68 and 3.80 Å"}, "shortest_distances_of_other_pairs_Å": {"Ag–Sr": 3.76}, "lowest_mixture_of_other_formulas": [{"formula": "RbSr2I5", "space_group": "P2_1/c", "share_of_atoms": 0.571, "formation_energy_eV_per_atom": -1.914, "structure_is_from": "the Materials Project"}, {"formula": "AgI", "space_group": "P6_3mc", "share_of_atoms": 0.214, "formation_energy_eV_per_atom": -0.269, "structure_is_from": "the Materials Project"}, {"formula": "Rb2AgI3", "space_group": "Pnma", "share_of_atoms": 0.214, "formation_energy_eV_per_atom": -1.249, "structure_is_from": "the Materials Project"}], "energy_above_that_mixture_meV_per_atom": 33}, "structure": {"cell": {"a": 7.519, "b": 8.073, "c": 9.826, "beta": 109.21}, "sites": [["Rb", "2e", 0.1993, 0.25, 0.0448], ["Ag", "2e", 0.7637, 0.25, 0.6792], ["Sr", "2e", 0.2342, 0.25, 0.5605], ["I", "2e", 0.5386, 0.25, 0.3907], ["I", "2e", 0.5771, 0.25, 0.8797], ["I", "4f", 0.0279, 0.5131, 0.7218]], "relaxed_in": "r²SCAN+rVV10", "before_relaxation": {"source": "a calculated one from the Alexandria database", "space_group": "P2_1/m", "cell": {"a": 7.742, "b": 8.327, "c": 10.07, "beta": 108.63}, "sites": [["Rb", "2e", 0.2172, 0.25, 0.0472], ["Ag", "2e", 0.7674, 0.25, 0.6757], ["Sr", "2e", 0.2258, 0.25, 0.5571], ["I", "2e", 0.5301, 0.25, 0.3965], ["I", "2e", 0.5629, 0.25, 0.8621], ["I", "4f", 0.0229, 0.5107, 0.7178]]}}, "notes_on_the_results": {"notes": ["Through its 4 I, Ag shares edges with 2 Sr, and corners with 2 Sr. Through its 6 I, Sr shares edges with 2 Ag and 2 Sr, and corners with 2 Ag. That count leaves out Rb.", "No moments survive from a start with parallel spins.", "The band gap is indirect, from the zone-boundary point k = (0.5, 0, 0) to Γ. The least direct gap lies at Γ. Here k is in the reciprocal axes of the conventional cell."], "on_the_method": {"known_error": "On compounds with a large volume per atom in our tests, it missed measured formation enthalpies by 0.06 eV per atom and volumes by 1.7% on average. Its competing phases and elements may have used any of our builds. Put on one zero, their energies agreed within 0.13 meV per atom in nine of ten, but about one magnetic run in fifty ended in another state."}}, "run_times": {"relaxation_and_ground_state": ["The learned potential PET-MAD, first guess at the structure, which DFT may not use (14 atoms): 7 s on 4 vCPUs (AMD EPYC).", "Our DFT code, r²SCAN+rVV10 single point (14 atoms, 3×3×3 k-mesh, spin-polarised): 11 s on 16 vCPUs (Intel Xeon).", "Our DFT code, r²SCAN+rVV10 single point (14 atoms, 12 k-points): 19 s on 4 vCPUs (Intel Xeon).", "Our DFT code, r²SCAN+rVV10 relaxation, 2 runs (14 atoms): 17 s (72 k-points, 2 steps) and 20 s (3×3×3 k-mesh, 8 steps) on 16 vCPUs (Intel Xeon).", "Our DFT code, r²SCAN+rVV10 single point with band energies, 2 runs (14 atoms, 3×3×3 k-mesh): 11 s (bands at 10 k-points) and 23 s (bands at 56 k-points) on 16 vCPUs (Intel Xeon).", "Our DFT code, r²SCAN+rVV10+SOC single point with band energies, 2 runs (14 atoms, 12 k-points): 26 s (bands at 11 k-points) and 41 s (with a search for the band edges over many further k-points) on 16 vCPUs (Intel Xeon).", "Together these used 41 vCPU-minutes."]}}